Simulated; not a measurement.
{"formula": "Cs2Hg6S7", "space_group": "P4_2nm", "property": "spin–orbit splittings at the band edges", "method": {"name": "r²SCAN with spin–orbit coupling", "program": "dft", "known_error": "In our tests on 11 semiconductors with no atom heavier than tellurium, r²SCAN's split-off energies were typically 5% under the measured ones (in Carrier and Wei, arXiv:cond-mat/0403409), while its gaps are usually too narrow, and its spin splittings have had only one test against measurement (Sakano et al., arXiv:1205.3005)."}, "notes": ["The bands, and so the gap, were made self-consistent with spin–orbit coupling, with no atom moved.", "Coordinates of k are in the reciprocal axes of the conventional cell.", "The remaining notes are on the crystal's structure and ground state.", "Without spin–orbit coupling, a narrow gap in r²SCAN+rVV10 of a compound of Sb, Te, Hg or Tl can be too wide as well as too narrow."], "values": {"r²SCAN_gap_without_the_coupling_eV": 1.0, "r²SCAN_gap_with_the_coupling_eV": 0.98, "valence_top_at": "near k = (0.17, 0, 0)", "conduction_bottom_at": "Γ", "valence_spin_splitting_meV": 4, "valence_spin_splitting_coefficient_α_eV_Å": "under 0.05", "conduction_spin_splitting_meV": 0, "conduction_spin_splitting_coefficient_α_eV_Å": "under 0.05"}, "measured": ["Measured: band gap 1.63 eV (single crystal, direct, undoped).", "Measured: band gap 1.61 eV."], "structure": {"cell": {"a": 14.006, "c": 4.173}, "sites": [["Cs", "4c", 0.1694, 0.1694, 0], ["Hg", "4c", 0.4014, 0.4014, 0.1083], ["Hg", "8d", 0.0749, 0.652, 0.0085], ["S", "2a", 0, 0, 0.284], ["S", "4c", 0.3163, 0.3163, 0.5061], ["S", "8d", 0.0205, 0.3062, 0.5077]], "relaxed_in": "r²SCAN+rVV10", "starting_structure": "a measured one from the Crystallography Open Database"}, "ground_state": {"method": "r²SCAN+rVV10", "program": "dft", "energy_above_hull_meV_per_atom": 5, "magnetic_order": "none"}, "notes_on_the_results": {"notes": ["Without the coupling, neither edge is a threefold level that lies clear of the other bands, so no split-off energy is given.", "Spins at the valence edge: the band's two branches lie 4.3 meV apart. The edge lies 0.075 Å⁻¹ from Γ, where time reversal makes them meet, and 2.9 meV higher than the band there. Near Γ they have no splitting that is linear in k, or one with a coefficient under 0.05 eV Å. The fit gives about 0.014, which is too small to be resolved here.", "Spins at the conduction edge: the band's two branches lie within 1 meV of each other. Near Γ they have no splitting that is linear in k, or one with a coefficient under 0.05 eV Å. The fit gives about 0.011, which is too small to be resolved here."]}, "run_times": {"this_property": ["r²SCAN single point (30 atoms, 12 k-points): 19 s on 4 vCPUs (AMD EPYC).", "r²SCAN single point (30 atoms, 81 k-points): 19 s on 16 vCPUs (AMD EPYC).", "r²SCAN single point with band energies (30 atoms, 32 k-points, bands at 45 k-points): 59 s on 16 vCPUs (AMD EPYC).", "r²SCAN single point with band energies (30 atoms, 32 k-points, bands at 3 k-points): 28 s on 4 vCPUs (AMD EPYC).", "r²SCAN+SOC single point with band energies (30 atoms, 20 k-points, with a search for the band edges over many further k-points): 4.8 min on 16 vCPUs (AMD EPYC).", "Together these used 1.7 vCPU-hours."]}}